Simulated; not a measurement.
{"formula": "Zr2O(PO4)2", "space_group": "Cmce", "property": "band gap", "method": {"name": "HSE06, without phonons or spin–orbit coupling, but for the values that name the coupling", "program": "dft"}, "notes": ["Coordinates of k are in the reciprocal axes of the conventional cell."], "values": {"band_gap_eV": 6.03, "gap_type": "indirect", "valence_top_at": "zone-boundary point k = (0, 0, 0.5)", "conduction_bottom_at": "zone-boundary point k = (0.5, 0.5, 0.5)", "least_direct_gap_eV": 6.16, "least_direct_gap_at": "zone-boundary point k = (0.5, 0.5, 0.5)", "band_gap_with_spin_orbit_eV": 6.02}, "structure": {"cell": {"a": 6.665, "b": 8.704, "c": 11.923}, "sites": [["Zr", "8f", 0, 0.2057, 0.0626], ["P", "8f", 0, 0.1067, 0.3533], ["O", "4a", 0, 0, 0], ["O", "8f", 0, 0.0632, 0.6229], ["O", "8f", 0, 0.1384, 0.229], ["O", "16g", 0.1753, 0.1903, 0.415]], "relaxed_in": "r²SCAN", "starting_structure": "a measured one from the Crystallography Open Database"}, "ground_state": {"method": "r²SCAN", "program": "dft", "energy_above_hull_meV_per_atom": 0, "band_gap_eV": 4.88, "magnetic_order": "none"}, "notes_on_the_results": {"notes": ["The gap with spin–orbit coupling is HSE06's, less the 0.01 eV that the coupling takes from the gap in r²SCAN on this structure."], "on_the_method": {"known_error": "In our tests on 19 crystals other than halides to which it gave over 6 eV, HSE06 missed the measured gap, mostly an edge of absorption, by 0.65 eV on average, and was usually too narrow."}}, "run_times": {"this_property": ["HSE06 single point with band energies (26 atoms, 18 k-points, bands at 4 k-points): 58 s on 16 vCPUs (AMD EPYC).", "r²SCAN+SOC single point with band energies (26 atoms, 30 k-points, with a search for the band edges): 5.3 min on 16 vCPUs (AMD EPYC).", "Together these used 1.7 vCPU-hours.", "Of these, the runs added for a study of the band edges with spin–orbit coupling used 84 vCPU-minutes."]}}